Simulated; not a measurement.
{"formula": "ZnCl2", "space_group": "I-42d", "property": "electronic permittivity and Born charges", "method": {"name": "HSE06 perturbation theory, with the ions held, on the structure from r²SCAN+rVV10", "program": "dft", "known_error": "In our tests of HSE06 on 19 crystals without moments, the electronic permittivity was typically 2% from the measured one, and at worst 35% too low."}, "notes": ["The indices and the reflectance, at normal incidence, hold well below the gap and above the vibrations, and the polarisability is by Clausius and Mossotti's relation. A single permittivity is a mean over directions, and the single index and the reflectance follow from the mean electronic permittivity. The principal indices are listed lowest first, and the birefringence is their spread.", "Tensors have x along a and y in the plane of a and b, and a Born tensor is that of the atom at its site's listed position, with a row for each direction of the field.", "The structure's stability wasn't tested in HSE06.", "The remaining notes are on the crystal's structure and ground state.", "The gap of a halide in r²SCAN+rVV10 is typically 25 to 35% too narrow, by our tests."], "caution": "Some of these results are doubtful; see the notes after them.", "structure": {"cell": {"a": 5.287, "c": 10.303}, "sites": [["Zn", "4a", 0, 0, 0], ["Cl", "8d", 0.2503, 0.25, 0.125]], "relaxed_in": "r²SCAN+rVV10", "starting_structure": "a calculated one from the Materials Project"}, "values": {"electronic_permittivity": 2.91, "refractive_index": 1.71, "principal_refractive_indices": [1.697, 1.697, 1.726], "birefringence": 0.029, "reflectance_below_the_gap": 0.068, "electronic_polarisability_Å3_per_formula_unit": 6.69, "electronic_permittivity_tensor": [[2.88, 0, 0], [0, 2.88, 0], [0, 0, 2.98]], "born_charges_e": [{"site": "Zn", "mean": 2.0, "tensor": [[1.91, -0.25, 0], [0.25, 1.91, 0], [0, 0, 2.16]]}, {"site": "Cl", "mean": -1.0, "tensor": [[-0.82, 0, 0], [0, -1.09, -0.54], [0, -0.53, -1.08]]}]}, "measured": ["Measured: refractive index 1.713 (α, at 589 nm, higher of two principal indices).", "Measured: refractive index 1.687 (α, at 589 nm, lower of two principal indices)."], "ground_state": {"method": "r²SCAN+rVV10", "program": "dft", "energy_above_hull_meV_per_atom": 0, "magnetic_order": "none"}, "notes_on_the_results": {"notes": ["Those differ slightly, which adds to the error of any difference between the runs, and can by itself fail a check.", "The field's first k-mesh was too coarse, so HSE06's response is from a finer one."]}, "run_times": {"this_property": ["HSE06 single point (6 atoms, 16 k-points): 5 s on 16 vCPUs (AMD EPYC).", "HSE06 DFPT permittivity and Born charges with their ground state (6 atoms, 16 k-points): 89 s on 16 vCPUs (AMD EPYC).", "HSE06 DFPT permittivity and Born charges with their ground state (6 atoms, 75 k-points, further k-points of its own for the field's response): 21 s on 16 vCPUs (AMD EPYC).", "Together these used 31 vCPU-minutes."]}}